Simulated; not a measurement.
{"formula": "Pb2Mn3(HPO4)2(PO4)2", "space_group": "P2_1/c", "property": "electric field gradients and quadrupole couplings", "method": {"name": "r²SCAN+U (U = 1.7 eV on Mn)", "program": "dft", "known_error": "In our tests on 74 crystals, none a known magnet or with a U, 83 quadrupole couplings lay typically 10% from the measured ones, but small ones can be far off, and in four salts with nearly degenerate d orbitals Fe's Mössbauer splittings were mostly 1.6 to 3 times too large."}, "notes": ["The gradients are for atoms at rest. Vzz is the tensor's principal value of largest size. A coupling is the size of eQVzz/h, for the isotope's tabulated quadrupole moment Q (Stone, IAEA, INDC(NDS)-0833, 2021). A site's number counts its element's sites in the structure's order.", "Spin–orbit coupling is left out, which can move the gradients at and beside Pb. In our tests it moved some heavy elements' by next to nothing, and Bi's in Bi₂Se₃ by over half.", "We haven't compared a gradient at Pb with measurement, so the known error doesn't cover it.", "The gradients are those of the magnetic state, whose order, uneven filling of the orbitals or slight distortion can give a site a gradient or an asymmetry that the structure's symmetry forbids. Where it makes a site's atoms differ, the largest is given. An NQR line leaves out the hyperfine field of that order, which would split it.", "Our tests had no ²H. Where water or a CH₃, NH₃ or NH₄ group turns, a measured coupling is an average, and can be far smaller.", "The remaining notes are on the crystal's structure and ground state.", "In our tests on oxides of divalent Mn or Ni, the gap in r²SCAN with a U was mostly too narrow, by up to 1.8 eV.", "With spin–orbit coupling a gap in r²SCAN+U is usually too narrow, so it needn't be nearer the real one than the gap without.", "r²SCAN+U can choose the wrong magnetic order, or give one to a crystal that really has none."], "caution": "Some of these results are doubtful; see the notes after them.", "structure": {"cell": {"a": 7.949, "b": 8.927, "c": 9.6, "beta": 100.9}, "sites": [["Pb", "4e", 0.4085, 0.0253, 0.2532], ["Mn", "2a", 0, 0, 0], ["Mn", "4e", 0.1063, 0.6377, 0.0923], ["H", "4e", 0.3976, 0.1722, 0.9285], ["P", "4e", 0.1414, 0.2051, 0.7314], ["P", "4e", 0.3418, 0.7047, 0.4338], ["O", "4e", 0.0489, 0.181, 0.8566], ["O", "4e", 0.0748, 0.0975, 0.6081], ["O", "4e", 0.1144, 0.1299, 0.1825], ["O", "4e", 0.2499, 0.6073, 0.5283], ["O", "4e", 0.2932, 0.6701, 0.2764], ["O", "4e", 0.317, 0.6307, 0.9706], ["O", "4e", 0.3377, 0.186, 0.7821], ["O", "4e", 0.4604, 0.1654, 0.0347]], "relaxed_in": "r²SCAN+U (U = 1.7 eV on Mn)", "starting_structure": "a measured one from the Crystallography Open Database"}, "values": {"sites": {"Pb": {"Vzz_1e21_V_per_m2": -10.6, "asymmetry": 0.58}, "Mn1": {"Vzz_1e21_V_per_m2": -1.4, "asymmetry": 0.88, "Vzz_axis": "at 22° to its shortest bond (to O)", "isotope": "55Mn", "quadrupole_coupling_size_MHz": 11.2, "highest_NQR_line_MHz": 3.01}, "Mn2": {"Vzz_1e21_V_per_m2": 4.28, "asymmetry": 0.33, "Vzz_axis": "at 87° to its shortest bond (to O)", "isotope": "55Mn", "quadrupole_coupling_size_MHz": 34.1, "highest_NQR_line_MHz": 10.0}, "H": {"Vzz_1e21_V_per_m2": 1.52, "asymmetry": 0.18, "isotope": "2H", "quadrupole_coupling_size_MHz": 0.105, "highest_NQR_line_MHz": 0.084}, "P1": {"Vzz_1e21_V_per_m2": 0.84, "asymmetry": 0.45}, "P2": {"Vzz_1e21_V_per_m2": 2.97, "asymmetry": 0.46}, "O1": {"Vzz_1e21_V_per_m2": 8.95, "asymmetry": 0.52, "isotope": "17O", "quadrupole_coupling_size_MHz": 5.54, "highest_NQR_line_MHz": 1.59}, "O2": {"Vzz_1e21_V_per_m2": 9.08, "asymmetry": 0.55, "isotope": "17O", "quadrupole_coupling_size_MHz": 5.62, "highest_NQR_line_MHz": 1.6}, "O3": {"Vzz_1e21_V_per_m2": 8.21, "asymmetry": 0.45, "isotope": "17O", "quadrupole_coupling_size_MHz": 5.08, "highest_NQR_line_MHz": 1.47}, "O4": {"Vzz_1e21_V_per_m2": 8.26, "asymmetry": 0.58, "isotope": "17O", "quadrupole_coupling_size_MHz": 5.11, "highest_NQR_line_MHz": 1.45}, "O5": {"Vzz_1e21_V_per_m2": 8.66, "asymmetry": 0.19, "isotope": "17O", "quadrupole_coupling_size_MHz": 5.36, "highest_NQR_line_MHz": 1.6}, "O6": {"Vzz_1e21_V_per_m2": 7.36, "asymmetry": 0.3, "isotope": "17O", "quadrupole_coupling_size_MHz": 4.55, "highest_NQR_line_MHz": 1.34}, "O7": {"Vzz_1e21_V_per_m2": 8.27, "asymmetry": 0.04, "isotope": "17O", "quadrupole_coupling_size_MHz": 5.12, "highest_NQR_line_MHz": 1.53}, "O8": {"Vzz_1e21_V_per_m2": -9.84, "asymmetry": 0.97, "isotope": "17O", "quadrupole_coupling_size_MHz": 6.09, "highest_NQR_line_MHz": 1.62}}}, "ground_state": {"method": "r²SCAN+U", "program": "dft", "energy_above_hull_meV_per_atom": 0, "magnetic_order": "antiferromagnetic"}, "notes_on_the_results": {"notes": ["By Löwdin's projections, Mn1's d orbitals hold 5.19 electrons, and dxy + dx²−y² − (dxz + dyz)/2 − dz² is 0.00, with z along the axis of Vzz; Mn2's d orbitals hold 5.20 electrons, and dxy + dx²−y² − (dxz + dyz)/2 − dz² is +0.02, with z along the axis of Vzz. These counts move charge from anions to cations, so they compare only between sites with like neighbours, and to about 0.03 electron. A positive imbalance makes Vzz more positive, but uneven p orbitals, which aren't counted, often outweigh it.", "Where the asymmetry is near 1, Vzz's sign and axis say little.", "The remaining notes are on the crystal's structure and ground state.", "In rougher runs, whose k-points may differ, another magnetic order lies only 2.8 meV per Mn above the one that is given, and has a gap in r²SCAN+U that is about 0.4 eV narrower.", "The ground state's band edges weren't searched for again with spin–orbit coupling, so its gap with that may be too wide."]}, "run_times": {"this_property": ["r²SCAN+U single point with electric field gradients (54 atoms, 60 k-points, spin-polarised): 2.2 min on 16 vCPUs (AMD EPYC).", "r²SCAN+U single point (54 atoms, 60 k-points, spin-polarised): 2.2 min on 16 vCPUs (AMD EPYC).", "Together these used 71 vCPU-minutes."]}}